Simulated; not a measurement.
{"formula": "AlTaO4", "space_group": "Pbcn", "property": "band gap", "method": {"name": "HSE06, without phonons or spin–orbit coupling, but for the values that name the coupling", "program": "dft", "known_error": "In our tests on 35 oxides of early transition metals to which it gave over 4 eV, HSE06's gap was always wider than the measured one, mostly an edge of absorption, by 1.0 eV on average."}, "notes": ["HSE06's band edges were sought on its k-mesh, at points where the ground state's bands lie at or near their edges, and where its own levels pointed to a narrower gap. So a place that symmetry doesn't fix is usually taken from those bands, and is only rough.", "The change that spin–orbit coupling makes to the gap is from HSE06 made self-consistent with it.", "Coordinates of k are in the reciprocal axes of the conventional cell."], "values": {"band_gap_eV": 4.99, "gap_type": "indirect", "valence_top_at": "near k = (0.4, 0, 0)", "conduction_bottom_at": "near k = (0, 0, 0.43)", "least_direct_gap_eV": 5.04, "least_direct_gap_at": "Γ", "band_gap_with_spin_orbit_eV": 4.98, "least_direct_gap_with_spin_orbit_eV": 5.01}, "structure": {"cell": {"a": 4.473, "b": 11.287, "c": 4.758}, "sites": [["Al", "4c", 0, 0.0652, 0.25], ["Ta", "4c", 0, 0.3319, 0.25], ["O", "8d", 0.2261, 0.1873, 0.081], ["O", "8d", 0.2329, 0.0574, 0.577]], "relaxed_in": "r²SCAN", "starting_structure": "a measured one from the Crystallography Open Database"}, "ground_state": {"method": "r²SCAN", "program": "dft", "energy_above_hull_meV_per_atom": 0, "band_gap_eV": 3.9, "band_gap_with_spin_orbit_eV": 3.88, "magnetic_order": "none"}, "run_times": {"this_property": ["HSE06 single point with band energies, 2 runs (24 atoms): 45 s (18 k-points, bands at 2 k-points) and 81 s (30 k-points, bands at 3 k-points) on 16 vCPUs (AMD EPYC).", "HSE06+SOC single point with band energies (24 atoms, 18 k-points, bands at 2 k-points): 6.9 min on 16 vCPUs (AMD EPYC).", "Together these used 2.4 vCPU-hours."]}}